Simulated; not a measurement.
{"formula": "Fe4Pd15Bi", "space_group": "P4/mmm", "property": "orbital make-up of the electronic states", "method": {"name": "r²SCAN, with Löwdin's projections of the states", "program": "our DFT code", "known_error": "In our tests on 61 crystals, our DFT code and VASP agreed within 0.05 eV on a centre and 1 point on a share nine times in ten, but another choice of orbitals often changes a share by 10 to 60% of itself, and typically moves a centre by 0.1 eV, or by 0.3 for an early metal's d and 0.7 for a metal's p."}, "notes": ["Our DFT code projects the states on free atoms' orbitals, made orthogonal by Löwdin's method, and our own script averages over energy, so counts and shares are approximate.", "A shell's centre is the mean energy of the middle 80% of its filled states, over all its element's atoms, and its marks are the means around their 10% and 90% points. Its count includes its share of the bonds, so a formally empty shell has one too.", "Energies are from the Fermi level, and states are counted down to −12 eV, or −17 for Bi 6s and Bi 6p. A shell may have gaps between its marks, so its centre is a mean and needn't be a level. Weight in a distant band can pull a mark far out, and the centre too.", "Densities of states are of both spins, and are converged to about 5%, except beside narrow peaks and in dips. Those at the Fermi level are averaged over about 0.1 eV, so beside a steep edge they take in its tail.", "The rest of the states lies in shells that aren't named, such as most elements' outer s, or in no orbital, as between the atoms. Most metals' empty p shells aren't projected on, so their neighbours' counts and shares take in part of that weight.", "These states are calculated without spin–orbit coupling, which would split Bi 6p.", "The remaining notes are on the crystal's structure and ground state.", "r²SCAN puts the magnetic metals Cr, Fe and Co too low in energy beside many of their compounds, so one that has been made can seem unstable, most of all where that element is among its competing phases.", "r²SCAN can give a metal moments that are too large, or that the real one lacks, and can choose the wrong order."], "caution": "The crystal's structure or ground state is in some doubt; see the notes after the results.", "values": {"filled_shells": {"Fe 3d": {"electrons_per_atom": 6.3, "centre_eV": -4.21, "lower_mark_eV": -5.6, "upper_mark_eV": -1.4}, "Pd 4d": {"electrons_per_atom": 9.3, "centre_eV": -2.95, "lower_mark_eV": -5.0, "upper_mark_eV": -1.1}, "Bi 6s": {"electrons_per_atom": 1.7, "centre_eV": -11.36, "lower_mark_eV": -12.9, "upper_mark_eV": -2.3}, "Bi 6p": {"electrons_per_atom": 3.0, "centre_eV": -4.66, "lower_mark_eV": -6.4, "upper_mark_eV": -1.2}}, "states_at_the_fermi_level_per_eV_per_atom": 0.42, "mean_states_per_eV_per_atom_in_ranges_from_the_fermi_level": {"−1.5 to 0 eV": 0.97, "−0.3 to 0 eV": 0.54, "0 to 0.3 eV": 0.66, "0 to 1.5 eV": 0.79}, "shares_at_the_fermi_level_percent": {"Pd 4d": 59, "Fe 3d": 21, "Bi 6p": 5, "the rest": 15}, "states_at_the_fermi_level_per_eV_per_atom_of_its_element": {"Fe 3d": 0.44, "Pd 4d": 0.33, "Bi 6s": 0.018, "Bi 6p": 0.4}}, "structure": {"cell": {"a": 3.92, "c": 19.468}, "sites": [["Fe", "2g", 0, 0, 0.2091], ["Fe", "2g", 0, 0, 0.4027], ["Pd", "1c", 0.5, 0.5, 0], ["Pd", "2e", 0, 0.5, 0.5], ["Pd", "2h", 0.5, 0.5, 0.2084], ["Pd", "2h", 0.5, 0.5, 0.403], ["Pd", "4i", 0, 0.5, 0.1119], ["Pd", "4i", 0, 0.5, 0.3059], ["Bi", "1a", 0, 0, 0]], "relaxed_in": "r²SCAN", "starting_structure": "a calculated one from the Alexandria database"}, "ground_state": {"method": "r²SCAN", "program": "our DFT code", "energy_above_hull_meV_per_atom": 12, "magnetic_order": "ferromagnetic", "kind_of_order_is_decided_in_this_method": false}, "notes_on_the_results": {"notes": ["Within 1.5 eV of the Fermi level the density of states, per eV and atom and averaged over about 0.1 eV, is highest (1.93) at the lower end of that range. Within 1.5 eV of the Fermi level it is lowest (0.33) at the upper end of that range.", "The remaining notes are on the crystal's structure and ground state.", "The magnetic order is undecided, since the lowest states are too close to rank with confidence."]}, "run_times": {"this_property": ["Our DFT code, r²SCAN single point with density of states (20 atoms, 243 k-points, 1,156-point k-mesh for the density of states, spin-polarised): 3.0 min on 16 vCPUs (Intel Xeon)."]}}